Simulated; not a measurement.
{"formula": "KMgP3O9", "space_group": "P-6c2", "property": "point defect", "of": {"defect": "Yb on K's site"}, "method": {"name": "r²SCAN supercell at one k-point, searched from several starting structures in PBEsol, corrected for its size, and set against HSE06's band edges", "program": "VASP 6.6.1, with our DFT code for the band edges and the permittivity, and pydefect 0.10.1 for the correction", "known_error": "Levels of a 4f shell weren't checked against measurement, but in r²SCAN Eu's lay 1.1 and 2.9 eV nearer the valence band, in two crystals, than an empirical model of spectra puts them; formation energies were 0.5 eV off for Schottky and Frenkel pairs, nearly all in halides, and a like calculation of neutral oxygen vacancies was 0.8 eV off."}, "notes": ["Charges from +2 to −1 were calculated, in a supercell of 84 atoms whose images lie 9.8 Å apart. There, at one mean-value k-point, away from Γ, VASP relaxed twelve defect structures with PBEsol, and then, with r²SCAN, the best at each charge that the defect held. A relaxation stops, often at its first step in the second functional, once it is predicted to gain under 4 meV more in the first or 8 meV in the second, and that gain is counted. One that runs out of steps may have up to 50 meV left. The size correction (after Kumagai and Oba) uses a static permittivity of 4.9 to 5.3 by axis.", "Only the nearest neighbours are listed, so longer bonds may be left out.", "The remaining notes are on the crystal's structure and ground state.", "A real form can lie above another if it is made at high pressure or temperature. DFT can also misrank two forms, as r²SCAN puts rutile above anatase, and hcp Co above bcc.", "The gap in r²SCAN is typically 20 to 30% too narrow, by our tests."], "caution": "Some of these results are doubtful; see the notes after them.", "structure": {"cell": {"a": 6.623, "c": 9.822}, "sites": [["K", "2a", 0, 0, 0], ["Mg", "2c", "1/3", "2/3", 0], ["P", "6k", 0.4416, 0.049, 0.25], ["O", "6k", 0.4275, 0.2839, 0.25], ["O", "12l", 0.0741, 0.4115, 0.12]], "relaxed_in": "r²SCAN", "starting_structure": "a measured one from the Crystallography Open Database"}, "values": {"stable_charges": null, "transition_levels": null, "formation_energy_with_fermi_level_at_valence_band_top_eV": null, "formation_energy_with_fermi_level_in_mid_gap_eV": null}, "ground_state": {"method": "r²SCAN", "program": "our DFT code", "energy_above_hull_meV_per_atom": 6, "magnetic_order": "none"}, "notes_on_the_results": {"notes": ["The band edges are HSE06's, by our DFT code, 7.0 eV apart. Aligned by the mean electrostatic potential, HSE06's valence-band top lies 0.86 eV below r²SCAN's, and its conduction-band bottom 0.36 eV above r²SCAN's, whose gap is 5.80 eV with the supercell's settings. Unless it is said below, a deep level stays put while those edges move, so its depth changes by that edge's shift.", "The defect's levels aren't settled, since at a charge of +2 a run didn't finish or didn't settle.", "The study goes on without counting those runs of the defect, so none of the numbers below is settled. That leaves no calculated state at a charge of +2, though one there may be stable. It may lie far lower, so any formation energy below may be far too high, and any charge beyond those that were calculated is a guess. As the Fermi level rises through the gap, the defect's charge goes from +1 to 0. (+1/0) lies 6.40 eV above the valence-band top and 0.61 eV below the conduction-band bottom. But one of the defect's orbitals is on the border between those that move with their band edge and those that don't, which leaves its donor level (between 0.25 and 0.61 eV below the conduction-band bottom) and its deepest level (between 0.25 and 0.61 eV from the nearer band edge) unsettled.", "At a charge of +1, it has 6 O at 2.49 Å, where K had 6 O at 2.78 Å. At a charge of 0, with one unpaired electron and 39% of the atoms' spin on one Yb and one K, it has 6 O at 2.52 to 2.57 Å, where K had 6 O at 2.78 Å.", "Formation energy, not settled: 1.67 eV with the Fermi level in mid-gap (−1.84 eV at the valence-band top and 4.56 eV at the conduction-band bottom), under the conditions of growth that favour the defect most, with chemical potentials, counted from the elements at 0 K, of −5.57 eV for Yb and −2.71 eV for K, in equilibrium with elemental P, solid MgP₂O₆, solid YbPO₄ from the Materials Project and solid KMg₆(P₃O₁₀)(P₂O₇)₂ from the Materials Project. Where the energy is below zero, the defect would form until it had moved the Fermi level.", "At a charge of 0 the defect can capture a hole from the valence-band top, which frees 6.40 eV. Its luminescence isn't settled, since its level (+1/0) turns on whether one of its orbitals moves with a band edge, which is in doubt, so these numbers are only for information. The atoms then move, by 1.3 amu^½ Å in mass-weighted distance, and give 0.58 eV to phonons, so the emission peaks at 5.83 eV. Of that relaxation, 0.39 eV is the correction for the cell's size, mostly for the ions' polarisation beyond it. The motion and its forces are only those within the cell. By the forces that set off that motion, the phonons' mean energy is 81 meV, and so the Huang–Rhys factor is 7.1. That makes the band 0.51 eV wide at half its height in the cold, and 0.53 eV at 300 K. The two states' parabolas cross 14.7 eV up, which is the classical barrier to capture without light. Any error in HSE06's gap passes into these energies.", "At a charge of +2 at least one starting structure didn't settle, or rearranged the whole cell, and is left out. Where Yb has a partly filled d or f shell, its levels are less sure, since r²SCAN misplaces such a shell. Spin–orbit coupling is left out, though it is strong in the f shell of Yb. Not every starting structure settled in the search for a distortion that traps an electron at a charge of +1, so a lower state at a charge of 0 may have been missed.", "The remaining notes are on the crystal's structure and ground state.", "The crystal lies 6 meV per atom above another structure of this formula, one from our own calculations in space group R3."]}, "run_times": {"this_property": ["Our DFT code, r²SCAN single point (28 atoms, 48 k-points): 18 s on 4 vCPUs (AMD EPYC).", "Our DFT code, HSE06 single point with band energies (28 atoms, 18 k-points, bands at 1 k-point): 48 s on 16 vCPUs (AMD EPYC).", "Our DFT code, r²SCAN single point with band energies (28 atoms, 75 k-points, bands at 4 k-points): 18 s on 4 vCPUs (AMD EPYC).", "Our DFT code, r²SCAN DFPT Γ-point phonons, permittivity and Born charges with their ground state (28 atoms, 48 k-points, further k-points of its own for the field's response): 70 s on 16 vCPUs (AMD EPYC).", "pydefect, finite-size charge corrections, 11 runs: 2 to 3 s each on 4 vCPUs, summing to 24 s.", "Its runs, timed or not, include those on the perfect crystal, and any on an element, but not those behind its hull of competing phases."]}}